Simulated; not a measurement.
{"formula": "Ta2WMo", "space_group": "Fm-3m", "property": "plasma frequency and Fermi velocity", "method": {"name": "r²SCAN", "program": "The DFT code and BoltzTraP2 26.3.1", "known_error": "In our tests on 28 metals, its plasma frequencies missed the measured ones by 13% in the median and were mostly too high, most of all in the magnets Fe and FeSn, at 1.7 and 2.6 times the measured."}, "notes": ["BoltzTraP2 interpolated the bands from 120 irreducible k-points. The sums over the Fermi surface are at 300 K, without spin–orbit coupling. The plasma frequency is Drude's, unscreened. All electrons are taken to have one mean free path λ, which isn't calculated. Correlations that make electrons heavier are left out."], "structure": {"cell": {"a": 6.443}, "sites": [["Ta", "8c", 0.25, 0.25, 0.25], ["W", "4a", 0, 0, 0], ["Mo", "4b", 0.5, 0.5, 0.5]], "relaxed_in": "r²SCAN", "starting_structure": "a calculated one from the Alexandria database"}, "values": {"plasma_frequency_eV": 8.01, "rms_fermi_velocity_1e5_m_per_s": 7.43, "resistivity_times_mean_free_path_1e-16_ohm_m2": 6.59}, "ground_state": {"method": "r²SCAN", "program": "dft", "energy_above_hull_meV_per_atom": 11, "magnetic_order": "none"}, "notes_on_the_results": {"notes": ["On their own k-mesh, these sums have 0.74 states per eV and atom at the Fermi level."]}, "run_times": {"this_property": ["r²SCAN single point with band energies, 3 runs (4 atoms, 9×9×9 k-mesh): from 7 s (bands at 47 k-points) to 13 s (bands at 320 k-points) on 4 vCPUs (Intel Xeon), summing to 29 s.", "BoltzTraP2, band interpolation and Boltzmann transport, 2 runs (4 atoms, 5 bands): 21 s (47 irreducible k-points) and 23 s (120 irreducible k-points) on 4 vCPUs (AMD EPYC).", "Together these used 4.9 vCPU-minutes."]}}